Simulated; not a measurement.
{"formula": "Na3Bi2NpTe6", "space_group": "C2/m", "property": "magnetic ground state among collinear orders", "method": {"name": "r²SCAN+rVV10", "program": "dft", "known_error": "On compounds of Ce, Yb and the actinides in our tests, it told rightly whether a magnet has a net moment or is an antiferromagnet in 29 of 41, and gave moments to 30 of 43 that have no magnetic order."}, "notes": ["The moments are spins alone, and a site's is that within a sphere whose radius is about 0.4 of its atom's shortest bond.", "The values with spin–orbit coupling rest on a further run, with no atom moved and the spins started along c. All the others leave it out. A small change in an actinide's spin doesn't show that the coupling matters little.", "A partly filled 5f shell has several states in r²SCAN, and a calculation can end in one that is up to 0.1 eV per atom above the lowest, with another gap and another ranking of the magnetic orders.", "The moments on neptunium are the spins alone, without the orbital moment, which opposes the spin and is usually as large or larger. The real moments on neptunium, and their order, may be quite different, or they may vanish.", "The ground state's band edges weren't searched for again with spin–orbit coupling, so its gap with that may be too wide. The ground state's two gaps alone don't show whether spin–orbit coupling has inverted the bands.", "With moments on an open 5f shell, the gap in r²SCAN+rVV10 was typically one to two thirds of HSE06's in our tests, both without spin–orbit coupling, which may narrow them.", "With spin–orbit coupling a gap in r²SCAN+rVV10 is usually too narrow, unless the bands are inverted, so it needn't be nearer the real one than the gap without."], "caution": "Some of these results are doubtful; see the notes after them.", "structure": {"cell": {"a": 7.751, "b": 13.424, "c": 7.922, "beta": 108.99}, "sites": [["Na", "2a", 0, 0, 0], ["Na", "4g", 0, 0.3303, 0], ["Bi", "4h", 0, 0.1665, 0.5], ["Np", "2d", 0, 0.5, 0.5], ["Te", "4i", 0.245, 0, 0.7428], ["Te", "8j", 0.2479, 0.332, 0.7406]], "relaxed_in": "r²SCAN+rVV10", "starting_structure": "a calculated one from the Alexandria database"}, "values": {"magnetic_order": "antiferromagnetic", "kind_of_order_is_decided_in_this_method": true, "net_moment_μB_per_formula_unit": 0.0, "site_moments_μB": {"Np": [3.85, -3.85]}, "with_spin_orbit": {"sizes_of_spin_moments_μB": {"Np": 3.7}}, "without_it_on_the_same_k_points": {"sizes_of_spin_moments_μB": {"Np": 3.85}}, "list_of_orders": [{"order": "the ground state's order (spins opposed in 2/3 of the Np–Np pairs at 7.75 Å and none at 7.92 Å)", "energy_meV_per_magnetic_atom": -1.0}, {"order": "spins opposed in 2/3 of the Np–Np pairs at 7.75 Å and all at 7.92 Å", "energy_meV_per_magnetic_atom": -0.9}, {"order": "spins opposed in none of the Np–Np pairs at 7.75 Å and all at 7.92 Å", "energy_meV_per_magnetic_atom": 0.0}, {"order": "parallel spins", "energy_meV_per_magnetic_atom": 0}]}, "ground_state": {"method": "r²SCAN+rVV10", "program": "dft", "energy_above_hull_meV_per_atom": 3}, "notes_on_the_results": {"notes": ["By their coarse meshes of k-points, the list's energies can be several meV off.", "Spins are opposed in 2/3 of the Np–Np pairs at 7.75 Å and in none at 7.92 Å. The spins form alternating (110) layers, 6.4 Å apart. With its spins parallel, the net moment is 4.00 μB per formula unit, which counts the spin outside the spheres too. The spins lie 7.8 Å or more apart and hardly couple, so they would be paramagnetic at all but the lowest temperatures.", "This is the lowest state found from six collinear starts. The list's distances and energies, per Np, are from rougher runs with fewer k-points, on the structure relaxed from parallel spins. With the full k-points, and relaxed only where that promised a gain, this state lies 0.8 meV per Np below parallel spins. Relaxing this order promised next to no gain, so its structure is the one to which the parallel start relaxed."]}}